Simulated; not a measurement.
{"formula": "CuBSe2", "space_group": "I-42d", "property": "point defect", "of": {"defect": "Mg on Cu's site"}, "method": {"name": "HSE06 supercell at one k-point, with the atoms held where r²SCAN left them after a search in PBEsol, and corrected for its size", "program": "VASP 6.6.1, with our DFT code for the band gap and the permittivities, our DFT code for the step to the valence-band top, and pydefect 0.10.1 for the correction", "known_error": "Twenty donors' levels were 0.13 eV from measured ones on average, but the eight deeper than 0.1 eV were 0.3 off and the worst 1.2. Any check of this hybrid's levels against measurement, here or in the notes, used r²SCAN's step from the supercell's highest filled level to the valence-band top. None was repeated with the hybrid's own step, which is used here. That step is calculated in our DFT code, and is taken to be the same in VASP."}, "notes": ["Charges from +1 to −1 were calculated, in a supercell of 48 atoms whose images lie 9.7 Å apart. There, at one mean-value k-point, away from Γ, VASP relaxed ten defect structures with PBEsol, and then, with r²SCAN, the best at each charge that the defect held. A relaxation stops, often at its first step in the second functional, once it is predicted to gain under 4 meV more in the first or 8 meV in the second, and that gain is counted. One that runs out of steps may have up to 50 meV left. The size correction (after Kumagai and Oba) uses a static permittivity of 9.9.", "This Mg has its usual valence at a charge of +1, so at −1 the last electrons may be trapped on the host's atoms beside it, or lie in its own 3s shell. Only the nearest neighbours are listed, so longer bonds may be left out.", "The remaining notes are on the crystal's structure and ground state.", "r²SCAN puts Cu's and Ag's filled d levels too high, so such a compound's gap is typically 0.6 to 1.1 eV too narrow, and can close."], "values": {"host_band_gap_eV": 2.39, "stable_charges": [1, -1], "transition_levels": [{"charges": "+1/-1", "above_valence_band_eV": 1.9, "below_conduction_band_eV": 0.49}]}, "structure": {"cell": {"a": 5.287, "c": 9.67}, "sites": [["Cu", "4a", 0, 0, 0], ["B", "4b", 0, 0, 0.5], ["Se", "8d", 0.2963, 0.25, 0.125]], "relaxed_in": "r²SCAN", "starting_structure": "a calculated one from the Materials Project"}, "ground_state": {"method": "r²SCAN", "program": "our DFT code", "energy_above_hull_meV_per_atom": 42, "magnetic_order": "none"}, "notes_on_the_results": {"notes": ["VASP then ran HSE06 on three of the defect's structures and on the perfect cell, with the atoms held. Those are the states that were stable in r²SCAN or might become so, and the hybrid hasn't tested any other charge. The valence-band top is the perfect cell's highest level, moved by HSE06's own step from its k-point to the true top, and the gap of 2.4 eV is HSE06's by our DFT code. The step from the perfect cell's highest filled level to the valence-band top is 0.47 eV, by two HSE06 runs in our DFT code on r²SCAN's structures: the perfect supercell at its one k-point, and the crystal's own cell on a k-mesh. Having only one k-point shifts that level, usually downwards through the exact exchange, and counting the step from it cancels that error.", "As the Fermi level rises through the gap, the defect's charge goes from +1 to −1. (+1/−1) lies 1.90 eV above the valence-band top and 0.49 eV below the conduction-band bottom. It takes more than one electron at once (negative U), and there the charge 0 lies 0.38 eV higher.", "At a charge of +1, it has 4 Se at 2.50 Å, where Cu had 4 Se at 2.38 Å. At a charge of −1, it has 1 B at 2.33 Å, 4 Se at 2.45 to 2.64 Å and 1 Cu at 2.95 Å, where Cu had 4 Se at 2.38 Å, and one B atom has moved 1.4 Å towards the defect's site.", "Where this defect's charge is −1, an atom has left its site, or a carrier lies some way off, so the defect has no clear centre. The size correction's point charge is then put at whichever of several places, among the defect's parts, makes the correction largest. One point charge describes so extended a defect only roughly, so that energy and its levels are less sure.", "At a charge of −1 each of the search's usual starting structures that settled in PBEsol left the extra electrons in its conduction band, which lies too low, or just below it, in an orbital that reaches far from the defect. In the perfect supercell, the best of nine other k-points puts the lowest empty level 0.34 eV higher than the usual one does. So four distorted starting structures were relaxed again at that k-point, whose total energies can't be set against the usual one's. The lowest structure that kept those electrons localised was relaxed in r²SCAN at the usual k-point, and kept them there too. Their orbital's largest share, 25%, is on one Cu. In that structure one Cu and one B have closed up from 3.74 to 2.09 Å apart, and have 25% and 17% of the orbital."]}, "run_times": {"this_property": ["Our DFT code, r²SCAN single point (8 atoms, 75 k-points): 4 s on 4 vCPUs (AMD EPYC).", "Our DFT code, HSE06 single point with band energies (8 atoms, 75 k-points, bands at 2 k-points): 17 s on 16 vCPUs (AMD EPYC).", "Our DFT code, r²SCAN single point with band energies (8 atoms, 147 k-points, bands at 4 k-points): 13 s on 4 vCPUs (AMD EPYC).", "Our DFT code, r²SCAN DFPT Γ-point phonons, permittivity and Born charges with their ground state (8 atoms, 5×5×5 k-mesh, 5×5×5 k-mesh for the density and further k-points of its own for the field's response): 31 s on 16 vCPUs (Intel Xeon).", "pydefect, finite-size charge corrections, 12 runs: 2 to 3 s each on 4 vCPUs, summing to 27 s.", "Our DFT code, HSE06 single point of the perfect supercell for the step to the valence-band top (48 atoms, 1 k-point): 13 s on 16 vCPUs (Intel Xeon).", "Our DFT code, HSE06 single point with band edges for the step to the valence-band top (8 atoms, 180 k-points): 16 s on 16 vCPUs (Intel Xeon).", "Its runs, timed or not, include those on the perfect crystal, and the semilocal search for the defect's structures."]}}